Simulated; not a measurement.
{"formula": "CaPt2AlGe", "space_group": "P4/nmm", "property": "Bader charges", "method": {"name": "r²SCAN, with Bader's analysis of the density", "program": "our DFT code", "known_error": "In our tests on over 100 crystals, our DFT code's and VASP's mean charges of an element differed by 0.01 e in the median, and by about 0.3 e at most, in perchlorates, where our DFT code's match a calculation with all the electrons."}, "notes": ["Sites are numbered by element in the order of the structure's list, and are given only where an element's atoms differ by 0.05 e or more.", "A Bader charge is not an oxidation state: in a salt it's usually smaller, and in an alloy it also counts how the atoms share the space.", "Our own script averages the atoms' charges, and gives any maximum of the density on a bond between two like atoms of a non-metal or metalloid to those atoms.", "Electrons between the atoms, as in an electride, count as an atom's unless the density has a maximum there.", "The values leave out spin–orbit coupling."], "structure": {"origin_choice": 2, "cell": {"a": 4.137, "c": 10.807}, "sites": [["Ca", "2c", 0.25, 0.25, 0.2464], ["Pt", "2a", 0.75, 0.25, 0], ["Pt", "2c", 0.25, 0.25, 0.6349], ["Al", "2b", 0.75, 0.25, 0.5], ["Ge", "2c", 0.25, 0.25, 0.8654]], "relaxed_in": "r²SCAN", "starting_structure": "a calculated one from the Open Quantum Materials Database"}, "values": {"mean_charges_e": {"Ca": 1.45, "Pt": -1.81, "Al": 1.92, "Ge": 0.25}, "charges_of_unlike_sites_e": {"Pt1": -0.8, "Pt2": -2.82}, "mean_basin_volumes_Å3": {"Ca": 13.3, "Pt": 27.8, "Al": 7.1, "Ge": 16.4}}, "ground_state": {"method": "r²SCAN", "program": "our DFT code", "energy_above_hull_meV_per_atom": 41, "magnetic_order": "none"}, "run_times": {"this_property": ["Our DFT code, r²SCAN single point with Bader charges (10 atoms, 486 k-points): 29 s on 4 vCPUs (AMD EPYC)."]}}